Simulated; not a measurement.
{"formula": "Y2NbPd9", "space_group": "P4/mmm", "property": "plasma frequency and Fermi velocity", "method": {"name": "r²SCAN", "program": "The DFT code and BoltzTraP2 26.3.1", "known_error": "In our tests on 28 metals, its plasma frequencies missed the measured ones by 13% in the median and were mostly too high, most of all in the magnets Fe and FeSn, at 1.7 and 2.6 times the measured."}, "notes": ["BoltzTraP2 interpolated the bands from 270 irreducible k-points. The sums over the Fermi surface are at 300 K, without spin–orbit coupling. The plasma frequency is Drude's, unscreened. All electrons are taken to have one mean free path λ, which isn't calculated. Correlations that make electrons heavier are left out."], "values": {"plasma_frequency_eV": 3.21, "rms_fermi_velocity_1e5_m_per_s": 6.89, "resistivity_times_mean_free_path_1e-16_ohm_m2": 33.7, "lowest_plasma_frequency_eV": 3.15, "highest_plasma_frequency_eV": 3.24, "resistivity_times_mean_free_path_along_best_axis_1e-16_ohm_m2": 31.9, "resistivity_times_mean_free_path_along_worst_axis_1e-16_ohm_m2": 37.7}, "structure": {"cell": {"a": 4.036, "c": 12.142}, "sites": [["Y", "2g", 0, 0, 0.3332], ["Nb", "1a", 0, 0, 0], ["Pd", "1c", 0.5, 0.5, 0], ["Pd", "2e", 0, 0.5, 0.5], ["Pd", "2h", 0.5, 0.5, 0.3263], ["Pd", "4i", 0, 0.5, 0.1532]], "relaxed_in": "r²SCAN", "starting_structure": "a calculated one from the Alexandria database"}, "ground_state": {"method": "r²SCAN", "program": "dft", "energy_above_hull_meV_per_atom": 0, "magnetic_order": "none"}, "notes_on_the_results": {"notes": ["The plasma frequency is 3.24 eV in the ab plane and 3.15 along c, with a root mean square of 3.21. On their own k-mesh, these sums have 0.14 states per eV and atom at the Fermi level.", "The resistivity times λ is 31.9 × 10⁻¹⁶ Ω m² in the ab plane and 37.7 along c, with a harmonic mean of 33.7."]}, "run_times": {"this_property": ["r²SCAN single point with band energies (12 atoms, 256 k-points, bands at 50 k-points): 18 s on 4 vCPUs (AMD EPYC).", "r²SCAN single point with band energies, 4 runs (12 atoms, 256 k-points): from 12 s (bands at 115 k-points) to 29 s (bands at 320 k-points) on 16 vCPUs (AMD EPYC), summing to 82 s.", "BoltzTraP2, band interpolation and Boltzmann transport, 3 runs (12 atoms, 4 bands): from 4 s (50 irreducible k-points) to 5 s (115 irreducible k-points) on 4 vCPUs (AMD EPYC), summing to 13 s.", "Together these used 24 vCPU-minutes."]}}